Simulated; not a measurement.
{"material": "amorphous Ga₀.₇Mg₀.₃O₁.₁₆N₀.₁₃ on Si", "family": "amorphous insulators on silicon, germanium and other cubic channels", "design": {"channel": "Si", "host": "Ga", "guest": "Mg", "share": 0.3, "nitrogen": 0.1}, "what": "one cell of amorphous Ga₀.₇Mg₀.₃O₁.₁₆N₀.₁₃", "formula": "Ga39Mg17N7O65", "method": "Quenched from the melt with the learned potential PET-MAD, which also gave the vibrations, and relaxed with its cell in r²SCAN (our DFT code). The gap with vibrations is from one snapshot, so its difference from the gap at rest is noisy. A gap is at Γ. It passes over one filled level for every 20 anions, and up to as many empty ones that are spread over fewer than ten atoms. The optical permittivity is from r²SCAN in VASP.", "check_against_measurements": {"summary": "This method failed its check, against internal photoemission from one group on 12 channels and photoemission from seven groups on silicon. Between channels, a change in the insulator's conduction edge over the channel's valence edge was 0.68 eV off (root mean square), where 0.5 was allowed and predicting no change gives 0.70. A change of insulator was 0.69 eV off for electrons, against 0.64, and 0.87 for holes, against 0.92. Without silica, both were about twice as far off as predicting no change. Against internal photoemission, the conduction edges of insulators other than silica lay 0.5 eV too low on silicon, on average, and 0.5 eV too high on germanium. Barriers for holes were 0.7 eV too high on average, and Al₂O₃'s and HfO₂'s on silicon 0.9 to 2.3 eV too high. Nine of the alloy channels weren't compared, SiGe among them. The channel's gap, which the barrier for electrons subtracts, is unchecked, as are the density, the permittivity and the bonds.", "properties": {}}, "caveats": ["By our own rule, a cell is partly crystallised if its cations' strongest Bragg peak is over half a perfect crystal's. Glassy ones have 0.15 to 0.4 of it, and some lie between.", "The hybrid's gaps of these glasses can miss those of real films by about 2 eV either way. Silica's is 9.9 eV against a measured 8.9 (Afanas'ev and Stesmans, 2000)."], "quench_ps": 14.4, "partly_crystallised": false, "density_g_cm3": 4.537, "optical_permittivity_zz": 3.451, "gap_ev": {"r2scan": 2.678, "hse06": 3.698, "dielectric_dependent_pbe0": 4.789, "dielectric_dependent_pbe0_with_vibrations": 4.675}, "cations": {"Ga": {"anions_around": 4.077, "median_bond_angstrom": 1.868}, "Mg": {"anions_around": 4.882, "median_bond_angstrom": 2.075}}, "largest_force_left_ev_angstrom": 0.021, "structure_from_learned_potential": {"lattice_angstrom": [[11.621, 0.0, 0.0], [0.0, 11.621, 0.0], [0.0, 0.0, 11.621]], "sites_fractional": [["Ga", 0.2743, 0.2983, 0.2038], ["Mg", 0.1588, 0.6728, 0.3198], ["Ga", 0.8499, 0.9321, 0.1515], ["O", 0.9311, 0.6613, 0.0611], ["O", 0.6151, 0.4656, 0.4904], ["O", 0.5746, 0.0181, 0.8485], ["Ga", 0.9508, 0.2412, 0.5297], ["O", 0.9124, 0.6422, 0.6051], ["N", 0.5855, 0.4096, 0.1141], ["O", 0.7955, 0.8837, 0.0083], ["Ga", 0.2933, 0.8214, 0.7408], ["Ga", 0.2086, 0.1063, 0.4493], ["O", 0.5546, 0.7835, 0.9109], ["N", 0.3261, 0.6866, 0.8159], ["Ga", 0.4515, 0.1266, 0.8484], ["Ga", 0.6742, 0.282, 0.8152], ["Ga", 0.4619, 0.2177, 0.3722], ["O", 0.0009, 0.2319, 0.6832], ["Mg", 0.2001, 0.1207, 0.6914], ["O", 0.2209, 0.7613, 0.608], ["Mg", 0.0376, 0.4045, 0.6943], ["Ga", 0.9507, 0.8877, 0.3521], ["O", 0.527, 0.2491, 0.5167], ["Ga", 0.2176, 0.5708, 0.8296], ["O", 0.3707, 0.3708, 0.4044], ["O", 0.3631, 0.9062, 0.1236], ["O", 0.1536, 0.7577, 0.1649], ["O", 0.4625, 0.8339, 0.4657], ["Mg", 0.9887, 0.5137, 0.9881], ["O", 0.6628, 0.3668, 0.6845], ["O", 0.4185, 0.3859, 0.6991], ["Ga", 0.9303, 0.6357, 0.7625], ["O", 0.2351, 0.1969, 0.0865], ["Mg", 0.5477, 0.5012, 0.6701], ["O", 0.9458, 0.233, 0.2102], ["Ga", 0.4276, 0.3874, 0.8566], ["O", 0.974, 0.4968, 0.8208], ["O", 0.3592, 0.0362, 0.9413], ["O", 0.5239, 0.5231, 0.875], ["O", 0.8235, 0.9182, 0.4499], ["O", 0.4429, 0.8646, 0.6882], ["Ga", 0.6033, 0.0055, 0.2198], ["Ga", 0.6715, 0.3149, 0.5351], ["O", 0.5968, 0.6655, 0.6762], ["Mg", 0.8297, 0.7997, 0.5823], ["Mg", 0.0769, 0.7574, 0.0074], ["Ga", 0.1165, 0.8657, 0.5481], ["Ga", 0.0573, 0.1474, 0.2779], ["N", 0.5905, 0.8479, 0.2568], ["Ga", 0.572, 0.2459, 0.07], ["Ga", 0.2004, 0.0212, 0.9212], ["Mg", 0.1514, 0.9326, 0.181], ["O", 0.5353, 0.078, 0.0931], ["O", 0.0341, 0.1401, 0.4385], ["Mg", 0.1265, 0.2622, 0.9795], ["Mg", 0.1874, 0.3786, 0.45], ["O", 0.7928, 0.2131, 0.5127], ["O", 0.9346, 0.0071, 0.837], ["Ga", 0.7252, 0.8246, 0.342], ["O", 0.2342, 0.2435, 0.556], ["O", 0.6835, 0.6267, 0.0586], ["Ga", 0.5781, 0.9536, 0.7047], ["Ga", 0.2501, 0.6034, 0.5805], ["O", 0.315, 0.4508, 0.1734], ["O", 0.2853, 0.4341, 0.9089], ["O", 0.9937, 0.9855, 0.2284], ["Ga", 0.7228, 0.4229, 0.2044], ["Ga", 0.7938, 0.187, 0.2239], ["O", 0.1699, 0.5575, 0.4528], ["Ga", 0.4506, 0.4989, 0.4398], ["Ga", 0.4469, 0.6661, 0.9148], ["O", 0.7345, 0.2129, 0.0717], ["O", 0.7902, 0.6718, 0.8469], ["O", 0.7095, 0.7227, 0.4657], ["Mg", 0.7646, 0.9926, 0.8647], ["Mg", 0.4922, 0.9305, 0.9895], ["O", 0.186, 0.9318, 0.7821], ["Mg", 0.9965, 0.5547, 0.4772], ["O", 0.016, 0.7494, 0.842], ["Ga", 0.7935, 0.7218, 0.0017], ["Ga", 0.4756, 0.76, 0.3228], ["N", 0.4092, 0.5927, 0.5609], ["Mg", 0.3586, 0.0834, 0.1244], ["Mg", 0.7283, 0.0643, 0.4495], ["O", 0.9814, 0.875, 0.6287], ["O", 0.1472, 0.6035, 0.9713], ["Ga", 0.477, 0.7348, 0.5936], ["O", 0.7745, 0.5485, 0.2907], ["Ga", 0.6593, 0.7422, 0.7953], ["Ga", 0.6442, 0.4948, 0.9844], ["O", 0.188, 0.0035, 0.5652], ["Ga", 0.3119, 0.7594, 0.141], ["N", 0.5241, 0.2621, 0.9048], ["Ga", 0.2294, 0.4936, 0.052], ["O", 0.17, 0.5167, 0.6901], ["O", 0.3709, 0.0999, 0.4467], ["O", 0.0967, 0.4066, 0.0701], ["O", 0.6047, 0.0157, 0.5663], ["Ga", 0.675, 0.5849, 0.4056], ["O", 0.7738, 0.1611, 0.8154], ["O", 0.9637, 0.257, 0.9367], ["Ga", 0.0228, 0.8928, 0.7795], ["O", 0.3317, 0.709, 0.2919], ["O", 0.4176, 0.2242, 0.2213], ["O", 0.7172, 0.3006, 0.3048], ["O", 0.1216, 0.9278, 0.0151], ["N", 0.858, 0.794, 0.2505], ["Ga", 0.9396, 0.1626, 0.8113], ["O", 0.1502, 0.153, 0.8506], ["O", 0.7435, 0.3965, 0.9067], ["O", 0.7201, 0.8752, 0.7289], ["Ga", 0.8955, 0.6398, 0.2199], ["O", 0.5685, 0.0841, 0.3575], ["O", 0.528, 0.5947, 0.3258], ["Ga", 0.4841, 0.9921, 0.4665], ["O", 0.8643, 0.4288, 0.1142], ["Mg", 0.0129, 0.3947, 0.2183], ["O", 0.3945, 0.644, 0.065], ["N", 0.7615, 0.0327, 0.2426], ["Ga", 0.8383, 0.3129, 0.0059], ["O", 0.3772, 0.1363, 0.7106], ["O", 0.1469, 0.3054, 0.3001], ["Mg", 0.4654, 0.5282, 0.1735], ["Ga", 0.3904, 0.2587, 0.6079], ["O", 0.0096, 0.3906, 0.5198], ["O", 0.0791, 0.8124, 0.4036], ["O", 0.1966, 0.0655, 0.2894], ["O", 0.0106, 0.5624, 0.2953]]}, "structure_after_r2scan": {"lattice_angstrom": [[11.531, 0.004, 0.078], [0.004, 11.41, -0.26], [0.078, -0.26, 11.886]], "sites_fractional": [["Ga", 0.2722, 0.2989, 0.205], ["Mg", 0.158, 0.67, 0.318], ["Ga", 0.851, 0.9293, 0.1554], ["O", 0.9312, 0.6602, 0.0586], ["O", 0.6174, 0.4648, 0.492], ["O", 0.5769, 0.0191, 0.8443], ["Ga", 0.9505, 0.2393, 0.5317], ["O", 0.9103, 0.6423, 0.607], ["N", 0.5833, 0.4094, 0.1123], ["O", 0.7993, 0.8856, 0.0112], ["Ga", 0.2963, 0.8208, 0.7426], ["Ga", 0.2062, 0.1019, 0.4504], ["O", 0.5575, 0.7839, 0.9128], ["N", 0.3284, 0.6881, 0.8177], ["Ga", 0.4498, 0.1246, 0.8443], ["Ga", 0.6746, 0.2848, 0.8137], ["Ga", 0.4549, 0.2163, 0.3736], ["O", 0.0038, 0.2266, 0.6804], ["Mg", 0.1971, 0.1185, 0.6932], ["O", 0.2201, 0.7612, 0.6127], ["Mg", 0.0437, 0.402, 0.691], ["Ga", 0.9553, 0.8877, 0.3509], ["O", 0.5209, 0.2534, 0.518], ["Ga", 0.2198, 0.5693, 0.8284], ["O", 0.3669, 0.3687, 0.4003], ["O", 0.3657, 0.9062, 0.1182], ["O", 0.154, 0.7591, 0.1645], ["O", 0.458, 0.8303, 0.4706], ["Mg", 0.992, 0.5109, 0.9803], ["O", 0.6609, 0.3687, 0.6881], ["O", 0.4165, 0.3857, 0.705], ["Ga", 0.9287, 0.6347, 0.7607], ["O", 0.2291, 0.1925, 0.0881], ["Mg", 0.5424, 0.5019, 0.6737], ["O", 0.9472, 0.231, 0.2076], ["Ga", 0.429, 0.3861, 0.858], ["O", 0.9748, 0.4957, 0.8158], ["O", 0.3604, 0.0373, 0.9397], ["O", 0.5259, 0.5234, 0.877], ["O", 0.8281, 0.9216, 0.4495], ["O", 0.4472, 0.8648, 0.6913], ["Ga", 0.6014, 0.0048, 0.2207], ["Ga", 0.668, 0.3155, 0.5404], ["O", 0.5989, 0.6649, 0.6752], ["Mg", 0.8295, 0.8042, 0.5831], ["Mg", 0.0765, 0.7589, 0.0062], ["Ga", 0.1149, 0.8621, 0.5508], ["Ga", 0.0584, 0.1507, 0.2795], ["N", 0.5878, 0.8498, 0.2689], ["Ga", 0.5756, 0.2432, 0.0629], ["Ga", 0.1998, 0.0246, 0.9216], ["Mg", 0.1537, 0.9366, 0.1764], ["O", 0.5387, 0.0756, 0.0935], ["O", 0.0334, 0.1384, 0.4357], ["Mg", 0.1267, 0.2641, 0.9824], ["Mg", 0.1858, 0.377, 0.4501], ["O", 0.7919, 0.217, 0.5094], ["O", 0.9375, 0.0105, 0.8431], ["Ga", 0.7262, 0.824, 0.3449], ["O", 0.2326, 0.2455, 0.5576], ["O", 0.6828, 0.6319, 0.0625], ["Ga", 0.5848, 0.9554, 0.6997], ["Ga", 0.2486, 0.6019, 0.5802], ["O", 0.3111, 0.451, 0.1709], ["O", 0.2843, 0.4319, 0.9082], ["O", 0.9954, 0.9841, 0.2297], ["Ga", 0.7183, 0.4242, 0.2033], ["Ga", 0.7936, 0.1874, 0.2179], ["O", 0.1686, 0.5582, 0.4528], ["Ga", 0.4532, 0.4937, 0.442], ["Ga", 0.4462, 0.6674, 0.9163], ["O", 0.7381, 0.206, 0.0661], ["O", 0.7889, 0.6715, 0.8475], ["O", 0.7087, 0.7268, 0.4677], ["Mg", 0.7665, 0.9968, 0.8682], ["Mg", 0.4934, 0.9336, 0.9846], ["O", 0.1868, 0.9347, 0.7813], ["Mg", 0.9948, 0.5545, 0.4771], ["O", 0.0171, 0.7491, 0.8418], ["Ga", 0.7938, 0.7215, 0.0005], ["Ga", 0.475, 0.7558, 0.3288], ["N", 0.4091, 0.5891, 0.5635], ["Mg", 0.3594, 0.0837, 0.122], ["Mg", 0.7297, 0.0668, 0.4416], ["O", 0.9807, 0.8765, 0.6338], ["O", 0.148, 0.604, 0.9679], ["Ga", 0.4805, 0.7334, 0.5936], ["O", 0.771, 0.5525, 0.2894], ["Ga", 0.6605, 0.743, 0.7945], ["Ga", 0.6403, 0.4975, 0.9886], ["O", 0.1838, 0.0038, 0.5643], ["Ga", 0.3136, 0.7596, 0.1415], ["N", 0.5257, 0.2611, 0.9033], ["Ga", 0.2325, 0.4987, 0.05], ["O", 0.1744, 0.5147, 0.6891], ["O", 0.3693, 0.0953, 0.4477], ["O", 0.0971, 0.4124, 0.0706], ["O", 0.6082, 0.0145, 0.5635], ["Ga", 0.6762, 0.5835, 0.4092], ["O", 0.7759, 0.1628, 0.8106], ["O", 0.9653, 0.2671, 0.9324], ["Ga", 0.0239, 0.8919, 0.7811], ["O", 0.3337, 0.7039, 0.2848], ["O", 0.4113, 0.2192, 0.2254], ["O", 0.7123, 0.3022, 0.2977], ["O", 0.125, 0.9297, 0.0144], ["N", 0.8586, 0.7935, 0.2508], ["Ga", 0.9425, 0.1658, 0.8093], ["O", 0.1519, 0.1564, 0.8519], ["O", 0.7435, 0.3982, 0.9104], ["O", 0.7244, 0.8748, 0.7281], ["Ga", 0.895, 0.6361, 0.2144], ["O", 0.5674, 0.0872, 0.359], ["O", 0.528, 0.5901, 0.3313], ["Ga", 0.4875, 0.9909, 0.4648], ["O", 0.862, 0.4299, 0.1166], ["Mg", 0.0123, 0.3964, 0.2144], ["O", 0.39, 0.6367, 0.0611], ["N", 0.7603, 0.0337, 0.2443], ["Ga", 0.8361, 0.3137, 0.005], ["O", 0.3752, 0.1343, 0.7107], ["O", 0.1426, 0.3086, 0.2995], ["Mg", 0.4607, 0.529, 0.1777], ["Ga", 0.387, 0.2561, 0.6118], ["O", 0.01, 0.3901, 0.5227], ["O", 0.0782, 0.8087, 0.4073], ["O", 0.1985, 0.066, 0.291], ["O", 0.009, 0.5633, 0.2942]]}, "run_times": ["r²SCAN and HSE06 on the channel's crystal in our DFT code (8 atoms): 26 s on 16 vCPUs (Intel Xeon).", "melt, quench and vibrations of the glass with PET-MAD, 6 runs (128 atoms): 2,929 to 4,520 s each on 4 vCPUs (AMD EPYC).", "r²SCAN relaxation of the glass in our DFT code, 6 runs (128 atoms): 107 to 373 s each on 16 vCPUs (AMD EPYC, Intel Xeon).", "levels of the glass in our DFT code, once with HSE06 and twice with dielectric-dependent PBE0, 6 runs (128 atoms): 424 to 734 s each on 16 vCPUs (AMD EPYC, Intel Xeon).", "melt and quench of the insulator on the channel with PET-MAD, 10 runs (247 atoms): 825 to 1,395 s each on 16 vCPUs (AMD EPYC, Intel Xeon).", "r²SCAN relaxation of the stack in our DFT code, 10 runs (247 atoms): 130 to 752 s each on 16 vCPUs (AMD EPYC, Intel Xeon)."]}